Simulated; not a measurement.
{"formula": "K3La2YSe6", "space_group": "C2/m", "property": "spin–orbit splittings at the band edges", "method": {"name": "r²SCAN with spin–orbit coupling", "program": "dft", "known_error": "In our tests on 11 semiconductors with no atom heavier than tellurium, r²SCAN's split-off energies were typically 5% under the measured ones (in Carrier and Wei, arXiv:cond-mat/0403409), while its gaps are usually too narrow, and its spin splittings have had only one test against measurement (Sakano et al., arXiv:1205.3005)."}, "notes": ["The bands, and so the gap, were made self-consistent with spin–orbit coupling, with no atom moved.", "The crystal has an inversion, which with time reversal keeps every level twofold, so no band's spins are split.", "Coordinates of k are in the reciprocal axes of the conventional cell.", "The remaining notes are on the crystal's structure and ground state.", "The gap in r²SCAN+rVV10 is typically 20 to 30% too narrow, by our tests."], "structure": {"cell": {"a": 7.512, "b": 13.01, "c": 7.953, "beta": 108.38}, "sites": [["K", "2a", 0, 0, 0], ["K", "4g", 0, 0.3315, 0], ["La", "4h", 0, 0.1665, 0.5], ["Y", "2d", 0, 0.5, 0.5], ["Se", "4i", 0.2495, 0, 0.7131], ["Se", "8j", 0.2319, 0.3391, 0.713]], "relaxed_in": "r²SCAN+rVV10", "starting_structure": "a calculated one from the Alexandria database"}, "values": {"r²SCAN_gap_without_the_coupling_eV": 2.53, "r²SCAN_gap_with_the_coupling_eV": 2.4, "valence_top_at": "Γ", "conduction_bottom_at": "zone-boundary point k = (0, 1, 0)", "valence_split_off_energy_eV": 0.38, "valence_spin_splitting_meV": 0, "valence_spin_splitting_coefficient_α_eV_Å": 0, "conduction_spin_splitting_meV": 0, "conduction_spin_splitting_coefficient_α_eV_Å": 0}, "ground_state": {"method": "r²SCAN+rVV10", "program": "dft", "energy_above_hull_meV_per_atom": 6, "magnetic_order": "none"}, "notes_on_the_results": {"notes": ["Without the coupling, the valence edge at Γ has three levels within 215 meV. With it, the second pair of levels there lies 130 meV lower than the first, and the third 488 meV lower. That fits one threefold level which the crystal field has split, with a split-off energy of 379 meV, though the levels' orbitals weren't examined.", "Without the coupling, the conduction edge isn't a threefold level that lies clear of the other bands, so it gets no split-off energy."]}, "run_times": {"this_property": ["r²SCAN single point, 2 runs (12 atoms): 11 s (3×3×3 k-mesh) and 37 s (5×5×5 k-mesh) on 4 vCPUs (Intel Xeon).", "r²SCAN single point with band energies, 2 runs (12 atoms, 3×3×3 k-mesh): 6 s (bands at 47 k-points) and 18 s (bands at 69 k-points) on 16 vCPUs.", "r²SCAN single point with band energies (12 atoms, 3×3×3 k-mesh, bands at 15 k-points): 13 s on 4 vCPUs (AMD EPYC).", "r²SCAN+SOC single point with band energies (12 atoms, 3×3×3 k-mesh, with a search for the band edges over many further k-points): 22 s on 16 vCPUs (Intel Xeon).", "Together these used 16 vCPU-minutes."]}}